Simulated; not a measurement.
{"formula": "AgGaS2", "space_group": "I-42d", "property": "the electronic and static permittivities, Born charges and optical vibrations at Γ", "method": {"name": "the dielectric response, starting from the crystal as relaxed in PBEsol", "program": "our DFT code", "run_in": "PBEsol", "as_run": ["Our DFT code calculated the response to a field and the vibrations at Γ by perturbation theory in PBEsol, for the relaxed crystal. The k-mesh may be coarse for the vibrations. It wasn't refined further, since a small error in their forces would change the static permittivity by under 4%."], "by_quantity": ["birefringence: PBEsol, of the electrons alone, at long wavelengths; in size", "refractive index: PBEsol, of the electrons alone, at long wavelengths"], "in_general": "Perturbation theory gives the electronic permittivity and, except in most magnets, the Born charges. Where it can't take the ground state's functional, another stands in. Harmonic vibrations give the ions' part. Against measurements, r²SCAN's electronic permittivity was typically 5% off (HSE06's 2%), at worst 31% high or 66% low, and the top frequency 3%. Across 120 crystals, r²SCAN's static permittivity was typically 4% off below 20, and 21% above. Our DFT code gives the electrons' response and force constants. A repeat uses VASP. Our own scripts take slopes where runs give only forces or Berry phases, impose symmetry and sum rules, find the modes, and apply Gonze and Lee's formulas.", "caveats": ["In our tests r²SCAN's ε∞ was 7% above measurement in GaAs, but 29% in Cu₂O, whose band edge has d states."]}, "caution": "Some of these results are doubtful; see the notes after them.", "structure": {"cell": {"a": 5.653, "c": 10.493}, "sites": [["Ag", "4a", 0, 0, 0], ["Ga", "4b", 0, 0, 0.5], ["S", "8d", 0.2816, 0.25, 0.125]], "relaxed_in": "PBEsol", "starting_structure": "a measured one from the Crystallography Open Database"}, "values": {"electronic_permittivity": 7.62, "static_permittivity": 10.3, "refractive_index": 2.76, "birefringence": 0.033, "lowest_optical_vibration_at_Γ_in_cm⁻¹": 35, "highest_vibration_at_Γ_without_the_longitudinal_shift_in_cm⁻¹": 351, "highest_vibration_at_Γ_with_the_longitudinal_shift_in_cm⁻¹": 380}, "notes_on_the_results": {"notes": ["Our DFT code calculated the response to a field and the vibrations at Γ by perturbation theory in PBEsol, for the relaxed crystal. The k-mesh may be coarse for the vibrations. It wasn't refined further, since a small error in their forces would change the static permittivity by under 4%.", "Electronic permittivity ε∞, with the ions held: 7.68 in the plane of a and b and 7.50 along c, with a mean of 7.62. Well below the gap and above the vibrations, the mean gives a refractive index of 2.760, and the birefringence is 0.033, with the lower index for a field along c. In PBEsol, whose gaps are usually too narrow, the least direct gap is only 0.93 eV, so the index and the figures that follow from it may be too large. In our tests r²SCAN's ε∞ was 7% above measurement in GaAs, but 29% in Cu₂O, whose band edge has d states.", "Born charges in e, as means over directions: Ag +1.00, Ga +2.76, S −1.88 (principal values −2.82, −1.62 and −1.19).", "Static permittivity, with the ions free and the cell held: 10.2 in the plane of a and b and 10.5 along c, with a mean of 10.3. Of the 2.65 that the ions add to the mean, 0.93 comes from the vibration at 313 cm⁻¹ (kinetic energy 62% S and 37% Ga), 0.59 from that at 215 cm⁻¹ (81% S and 10% Ga) and 0.39 from that at 351 cm⁻¹ (81% S and 19% Ga). The polar vibrations' mean frequency, weighted by what each adds and taken over inverse squares, is 263 cm⁻¹. That leaves out those under 156 cm⁻¹, which together add only 0.08.", "Optical vibrations at Γ, without the longitudinal shift, in cm⁻¹: 35* (×2), 62, 66*, 97* (×2), 156* (×2), 185, 215*, 233* (×2), 256, 291, 313* (×2), 328, 343, 351*, 351* (×2). Those marked * are infrared-active. The lowest one's kinetic energy is 80% Ag and 14% S, and the highest one's 82% S and 18% Ga. With the field that a long polar wave brings, the highest frequency in any direction is 380 cm⁻¹, and that vibration's kinetic energy is 76% S and 24% Ga."], "on_the_method": {"caveats": ["In PBEsol, whose gaps are usually too narrow, the least direct gap is only 0.93 eV, so the index and the figures that follow from it may be too large."]}}, "run_times": {"this_calculation": ["Our DFT code, PBEsol DFPT Γ-point phonons, permittivity and Born charges with their ground state (8 atoms, 147 k-points, 1,200-point k-mesh for the field's response in a reduced basis): 4.6 min on 16 vCPUs (Intel Xeon)."]}}